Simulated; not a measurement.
{"film": "amorphous In–Ga–Zn oxide (In:Ga:Zn = 1:3:2)", "defect": "an oxygen vacancy", "method": "Plane-wave PAW DFT in VASP 6.6.1, with the potentials In_d, Ga_d_GW, Zn, O and H, at 450 eV, in a periodic amorphous cell of about 72 metal atoms, made self-consistent at the one k-point (¼, ¼, ¼). Each run begins with a rough one in PBEsol, which in a charged cell gives a BRMIX warning, as it starts from neutral atoms. Every run is a single point at a structure that r²SCAN relaxed in our DFT code, in a cell that a learned potential had quenched. A defect's structure is a minimum from a search about one site. It needn't be the lowest there, nor its charge the stable one. The cell has one defect for about 100 O, and a uniform background cancels any charge. Its O are matched to the perfect film's by the least movement, which also names any vacant site, and a distance from the defect is from the nearest of that site and its H. r²SCAN and LAK are meta-GGAs, and HSE06 is a screened hybrid. A shift is a core electron's binding energy, as XPS sees it, less its element's mean in the perfect cell. An initial-state shift has no hole, and is that of the depth of r²SCAN's 1s level, for the metals too. A shift with the hole comes from the cost in total energy of taking an electron from one atom's O 1s, In 3d, Ga 2p or Zn 2p shell and out of the cell, while the valence electrons relax, without spin, and the atoms and the other core electrons are held. That cost less the 1s level's depth is set against its mean over eight O, or two atoms of that metal, drawn at random from the perfect cell, and the difference is added to the initial-state shift. A defect's cell is aligned with the perfect one on the levels of the half of the atoms that lie furthest from the defect. The atoms described are any hydroxyl's O, the nearest metal to any H on metal and, where electrons are trapped, the nearby metal or pair of metals whose spheres gain most s electrons in r²SCAN. Beside an H, those must also match the metals that hold the electrons in our DFT code. If that leaves no O or no metal, the most changed one is added, which is that within 4 Å whose 1s level the defect moves most, up or down. In, Ga and Zn count as bonded to O within 2.65, 2.35 and 2.5 Å, and to H within 2.45, 2.2 and 2.25, and H to O within 1.3.", "film's_making": "The film is modelled by 8 cubic, periodic and stoichiometric cells of 168 atoms, with no surface and no hydrogen of their own. A learned potential cooled each from a melt, at 10 K/ps from 1,900 to 700 K, at no pressure. r²SCAN relaxed the cells to zero pressure, though a cube keeps a shear stress of about 1 GPa, and aged them: it put a vacancy (neutral, and +2) or a proton at each O, or a hydride beside each metal atom, relaxed, undid that and relaxed again, and kept any form that was over 0.04 eV lower with no O–O or metal–metal bond. A wider search can still find lower ones. A sputtered or ALD film isn't made so, and its structure may differ.", "known_errors": "An initial-state shift can have the wrong sign beside a defect: in our first 450 or so defects, r²SCAN's hole added 0.4 to 1.0 eV at a hydroxyl, and took 0.3 to 1.0 eV from a metal with trapped electrons, 0.2 ± 0.1 from a hydride's metal and 0.1 ± 0.2 from an O beside a vacancy. Beside a charged defect that was alone, with no free carriers, the shifts would be roughly 0.2 eV higher for each positive charge and lower for each negative one, which can be 100% of them, and that isn't added. The few drawn atoms leave the zero of the shifts with a hole unsure by about 0.04 eV, or 8% of a shift of 0.5 eV. In five defects' cells, a cutoff of 600 eV or four k-points moved r²SCAN's shifts by at most 0.01 eV, or 2% of their mean size. Between gases, such shifts were within about 5% of those of PySCF with all electrons, though each metal had only two or three gases. No larger cell was tried, and no second code has repeated a film.", "lab_check": "Against hydroxyls' measured O 1s shifts in eight crystalline hydroxides and oxyhydroxides, r²SCAN's were 14% (0.16 eV) off on average, mostly too small, which passes our bar of 25%. LAK's and HSE06's were 12% off. In amorphous InGaZnO₄, ZnGa₂O₄ and ZnAl₂O₄, seven separations of O 1s from a metal's line, less the same in that metal's own oxide, were 92% (0.23 eV) off in r²SCAN, which misses that bar, though the sources themselves scatter by 0.1 to 0.3 eV. The shifts of metal–metal bonds in GaSe and InSe had the right sign and were 33% too small, but are too few for a test. No shift at a vacancy or a hydride was checked.", "series": "XPS shifts: oxygen vacancies in amorphous In–Ga–Zn oxide (In:Ga:Zn = 1:3:2)", "cell": {"name": "cell 6, site 100", "atoms_with_no_defect": "In12 Ga36 Zn24 O96", "side_Å": 12.77, "film's_density_g/cm³": 5.48}, "charge": "+2", "metals_about_the_vacant_site_in_the_perfect_film": "InGa2", "atoms_within_4_Å_of_the_defect_or_described_below,_by_their_numbers_in_this_cell,_xyz_in_Å": "the vacant site: 0.00 0.00 0.00; O 150: -1.23 -0.72 1.86; Ga 46: 0.21 -1.85 1.46; O 75: -0.61 2.35 0.00; In 9: -1.73 1.22 1.35; Ga 36: 1.70 0.87 -1.66; O 99: -1.22 -1.23 -1.98; O 79: 1.67 -0.92 2.00; O 117: 1.95 -0.99 -1.73; Zn 65: 0.38 -2.26 -1.80; O 78: 0.25 -2.92 0.04; O 161: 2.53 1.60 -0.26; O 74: -3.05 0.86 -0.27; Zn 52: -2.90 -1.00 -1.09; O 101: 0.50 1.18 -3.04; In 4: 3.12 0.44 1.38; Zn 67: -2.19 2.62 -1.31; In 11: -1.19 -0.05 -3.64; Ga 16: 0.21 3.91 0.56", "atoms": [{"line": "O 1s of atom 75", "is": "the most changed O within 4 Å", "neighbours_(and_how_many_O_each_metal_has)": "Ga at 1.85 Å (4 O), Zn at 2.07 Å (5 O), In at 2.09 Å (5 O)", "from_the_defect_Å": 2.43, "in_the_perfect_film": "Ga at 1.88 Å (4 O), Ga at 2.00 Å (4 O), Zn at 2.12 Å (5 O), In at 2.29 Å (5 O)", "moved_from_there_Å": 0.36, "initial-state_shift_in_r²SCAN_eV": 0.15, "of_which_the_change_from_the_perfect_film_eV": -0.58, "shift_with_the_hole_eV": {"r²SCAN": -0.06, "LAK": -0.04, "HSE06": -0.05}}, {"line": "Ga 2p of atom 46", "is": "the most changed metal within 4 Å", "neighbours": "O at 1.78, 1.82, 1.87 and 1.95 Å; nearest metal Ga at 2.75 Å", "from_the_defect_Å": 2.37, "in_the_perfect_film": "O at 1.81, 1.83, 1.87 and 1.88 Å; nearest metal In at 3.03 Å", "moved_from_there_Å": 0.5, "initial-state_shift_in_r²SCAN_eV": 0.4, "of_which_the_change_from_the_perfect_film_eV": 0.54, "shift_with_the_hole_eV": {"r²SCAN": 0.44, "LAK": 0.43, "HSE06": 0.49}}], "other_atoms_within_4_Å": {"columns": "the atom (and its neighbours), its distance from the defect in Å, its initial-state shift in r²SCAN, and the change in that from the perfect film, in eV", "rows": ["O 150 (InGa2) 2.35 0.58 0.50", "In 9 (5 O) 2.51 0.50 -0.01", "Ga 36 (4 O) 2.53 0.35 0.21", "O 99 (InZn2) 2.63 -0.59 0.06", "O 79 (InGa2) 2.77 0.05 0.23", "O 117 (Ga2Zn) 2.79 0.47 0.49", "Zn 65 (4 O) 2.92 -0.25 0.14", "O 78 (Ga2Zn) 2.94 0.16 0.21", "O 161 (In2Ga) 3.00 0.07 0.25", "O 74 (InGaZn2) 3.18 0.42 -0.21", "Zn 52 (4 O) 3.26 -0.31 -0.17", "O 101 (InGa2Zn, was InGa2) 3.30 0.21 0.14", "In 4 (5 O) 3.44 -0.03 -0.04", "Zn 67 (5 O) 3.65 -0.15 -0.30", "In 11 (6 O) 3.83 -0.26 -0.01", "Ga 16 (4 O) 3.96 -0.22 -0.27"]}, "initial-state_shifts_in_r²SCAN_of_the_cell's_95_O": {"mean_change_from_the_perfect_film_of_the_9_within_4_Å_eV": 0.12, "greatest_eV": {"here": 0.82, "at_the_same_sites_in_the_perfect_film": 0.85}, "number_over_+0.8_eV": {"here": 2, "at_the_same_sites_in_the_perfect_film": 1}}, "rough_addition_to_the_shifts_beside_the_defect_if_it_were_alone,_with_no_background_or_free_carriers,_as_a_point_charge_in_the_film's_calculated_static_permittivity_eV": 0.46, "mean_seconds_for_one_hole_on_16_vCPUs,_with_the_last_two_starting_from_r²SCAN's_orbitals": {"the start in PBEsol": 310, "r²SCAN": 590, "LAK": 572, "HSE06": 3300}, "run_times": ["r²SCAN ground state, with core levels and field gradients, in VASP, 2 runs (167 to 168 atoms): 579 to 1,169 s each on 16 vCPUs (AMD EPYC).", "single points with a core hole in r²SCAN, then LAK, then HSE06, in VASP, 2 runs (167 atoms): 3,392 to 6,153 s each on 16 vCPUs (AMD EPYC).", "LAK ground state, with core levels and field gradients, in VASP (167 atoms): 929 s on 16 vCPUs (AMD EPYC).", "HSE06 ground state, with core levels and field gradients, in VASP (167 atoms): 2,246 s on 16 vCPUs (AMD EPYC)."]}